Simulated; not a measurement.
{"series": "The Pd–Sb system: Hall coefficients", "what_changes": "the structure, and the share of Sb where the formulas differ", "about": "These values are gathered from the members' own records, and the series may have further members that aren't given here. A pair of members is compared in the methods that have both. The methods disagree on it if two put it in opposite orders, each by more than any stated margin, and it's otherwise too close to tell if one is within that margin. Signs are counted likewise. A percentage is null where the mean size is within the margin. Agreement between methods doesn't show that they're right.", "quantities": [{"quantity": "the mean weak-field Hall coefficient at 295 K, for equal mean free paths, in 1e-10 m³/C", "methods_and_checks": ["Plane-wave PAW DFT, on perfect crystals at zero pressure, some of which may really be disordered, or stable only at another pressure or temperature. The main method is r²SCAN. Every method takes the main one's 0 K lattice. The transport is semiclassical, and the scattering isn't calculated: all states are assumed to have equal paths. The mean is a third of the Hall tensor's trace, and is negative for electrons. Our Hall coefficients missed their lab check, which was fixed beforehand for equal paths. In 15 nonmagnetic compounds at room temperature, two of them silicides and none an aluminide, the main method's differed from the measured ones by a median 59%, with one sign wrong, and 5 of 14 elements' signs were wrong too. For equal times the compounds' differed by 57%, with no sign wrong. With the phonons' own scattering they differed by 39%, with no sign wrong, in the 14 that gave a value. Most of the measurements are of films or were read off figures, and three doubtful ones were left out. Other studies of three of our worst misses, which we looked for only afterwards, differ from those used by up to tenfold and lie nearer to ours, so these figures may overstate our errors up to twofold."], "members": [{"member": "Pd2Sb (Cmc2_1)", "note": "For a field along at least one axis, the Hall coefficient's sign depends on the scattering. In r²SCAN its bands' parts of the mean Hall coefficient for equal paths nearly cancel, so unequal scattering could change even its sign.", "r²SCAN": -1.39, "PBEsol": -1.09, "LAK": -1.82, "HSE06": -2.71, "r²SCAN with spin–orbit coupling": -1.82}, {"member": "PdSb (P6_3/mmc)", "note": "In HSE06 the program warned of a possible lower state, with a gap or unpaired spins, though true metals can get that warning too. None was searched for.", "r²SCAN": -0.953, "PBEsol": -1.03, "LAK": -0.836, "HSE06": -0.954, "r²SCAN with spin–orbit coupling": -0.891}, {"member": "PdSb2 (Pa-3)", "note": "In r²SCAN its bands' parts of the mean Hall coefficient for equal paths nearly cancel, so unequal scattering could change even its sign.", "r²SCAN": 7.35, "PBEsol": 5.04, "LAK": 8.39, "HSE06": 7.86, "r²SCAN with spin–orbit coupling": 10.3}], "agreement": {"margin": 0.05, "all methods": {"on_each_member's_sign": {"agree": 3, "disagree": 0}, "on_each_pair's_order": {"agree": 3, "disagree": 0}}, "PBEsol against r²SCAN": {"on_each_member's_sign": {"agree": 3, "disagree": 0}, "on_each_pair's_order": {"agree": 3, "disagree": 0}, "mean_difference": -0.696, "mean_absolute_difference_as_percent_of_the_mean_size": 27.7, "mean_absolute_difference_in_changes_between_members_as_percent_of_their_mean_size": 29.9}, "LAK against r²SCAN": {"on_each_member's_sign": {"agree": 3, "disagree": 0}, "on_each_pair's_order": {"agree": 3, "disagree": 0}, "mean_difference": 0.242, "mean_absolute_difference_as_percent_of_the_mean_size": 16.4, "mean_absolute_difference_in_changes_between_members_as_percent_of_their_mean_size": 16.8}, "HSE06 against r²SCAN": {"on_each_member's_sign": {"agree": 3, "disagree": 0}, "on_each_pair's_order": {"agree": 3, "disagree": 0}, "mean_difference": -0.27, "mean_absolute_difference_as_percent_of_the_mean_size": 18.9, "mean_absolute_difference_in_changes_between_members_as_percent_of_their_mean_size": 20.9}, "r²SCAN with spin–orbit coupling against r²SCAN": {"on_each_member's_sign": {"agree": 3, "disagree": 0}, "on_each_pair's_order": {"agree": 3, "disagree": 0}, "mean_difference": 0.861, "mean_absolute_difference_as_percent_of_the_mean_size": 35.5, "mean_absolute_difference_in_changes_between_members_as_percent_of_their_mean_size": 38.7}}}, {"quantity": "the mean weak-field Hall coefficient at 295 K, for equal relaxation times, in 1e-10 m³/C", "methods_and_checks": ["Plane-wave PAW DFT, on perfect crystals at zero pressure, some of which may really be disordered, or stable only at another pressure or temperature. The main method is r²SCAN. Every method takes the main one's 0 K lattice. The transport is semiclassical, and the scattering isn't calculated: all states are assumed to have equal times. The mean is a third of the Hall tensor's trace, and is negative for electrons. Our Hall coefficients missed their lab check, which was fixed beforehand for equal paths. In 15 nonmagnetic compounds at room temperature, two of them silicides and none an aluminide, the main method's differed from the measured ones by a median 59%, with one sign wrong, and 5 of 14 elements' signs were wrong too. For equal times the compounds' differed by 57%, with no sign wrong. With the phonons' own scattering they differed by 39%, with no sign wrong, in the 14 that gave a value. Most of the measurements are of films or were read off figures, and three doubtful ones were left out. Other studies of three of our worst misses, which we looked for only afterwards, differ from those used by up to tenfold and lie nearer to ours, so these figures may overstate our errors up to twofold."], "members": [{"member": "Pd2Sb (Cmc2_1)", "note": "For a field along at least one axis, the Hall coefficient's sign depends on the scattering. In r²SCAN its bands' parts of the mean Hall coefficient for equal paths nearly cancel, so unequal scattering could change even its sign.", "r²SCAN": -5.1, "PBEsol": -4.44, "LAK": -5.8, "HSE06": -6.04, "r²SCAN with spin–orbit coupling": -5.55}, {"member": "PdSb (P6_3/mmc)", "note": "In HSE06 the program warned of a possible lower state, with a gap or unpaired spins, though true metals can get that warning too. None was searched for.", "r²SCAN": -0.344, "PBEsol": -0.526, "LAK": -0.1, "HSE06": -0.222, "r²SCAN with spin–orbit coupling": -0.417}, {"member": "PdSb2 (Pa-3)", "note": "In r²SCAN its bands' parts of the mean Hall coefficient for equal paths nearly cancel, so unequal scattering could change even its sign.", "r²SCAN": 0.197, "PBEsol": 0.416, "LAK": 0.567, "HSE06": 0.703, "r²SCAN with spin–orbit coupling": 2.18}], "agreement": {"margin": 0.05, "all methods": {"on_each_member's_sign": {"agree": 3, "disagree": 0}, "on_each_pair's_order": {"agree": 3, "disagree": 0}}, "PBEsol against r²SCAN": {"on_each_member's_sign": {"agree": 3, "disagree": 0}, "on_each_pair's_order": {"agree": 3, "disagree": 0}, "mean_difference": 0.232, "mean_absolute_difference_as_percent_of_the_mean_size": 18.8, "mean_absolute_difference_in_changes_between_members_as_percent_of_their_mean_size": 15.9}, "LAK against r²SCAN": {"on_each_member's_sign": {"agree": 3, "disagree": 0}, "on_each_pair's_order": {"agree": 3, "disagree": 0}, "mean_difference": -0.0287, "mean_absolute_difference_as_percent_of_the_mean_size": 23.3, "mean_absolute_difference_in_changes_between_members_as_percent_of_their_mean_size": 20.2}, "HSE06 against r²SCAN": {"on_each_member's_sign": {"agree": 3, "disagree": 0}, "on_each_pair's_order": {"agree": 3, "disagree": 0}, "mean_difference": -0.104, "mean_absolute_difference_as_percent_of_the_mean_size": 27.8, "mean_absolute_difference_in_changes_between_members_as_percent_of_their_mean_size": 27.3}, "r²SCAN with spin–orbit coupling against r²SCAN": {"on_each_member's_sign": {"agree": 3, "disagree": 0}, "on_each_pair's_order": {"agree": 3, "disagree": 0}, "mean_difference": 0.487, "mean_absolute_difference_as_percent_of_the_mean_size": 44.4, "mean_absolute_difference_in_changes_between_members_as_percent_of_their_mean_size": 45.9}}}, {"quantity": "the transverse magnetoresistance at 295 K, in 10 T and for a path of 10 nm, in %", "methods_and_checks": ["Plane-wave PAW DFT, on perfect crystals at zero pressure, some of which may really be disordered, or stable only at another pressure or temperature. The main method is r²SCAN. Every method takes the main one's 0 K lattice. The transport is semiclassical, and the scattering isn't calculated: all states are assumed to have equal paths. It's a mean over three axes at right angles, and has no lab check."], "members": [{"member": "Pd2Sb (Cmc2_1)", "r²SCAN": 2.7, "PBEsol": 2.6, "LAK": 2.7, "HSE06": 2.5, "r²SCAN with spin–orbit coupling": 2.7}, {"member": "PdSb (P6_3/mmc)", "note": "In HSE06 the program warned of a possible lower state, with a gap or unpaired spins, though true metals can get that warning too. None was searched for.", "r²SCAN": 1.1, "PBEsol": 1.0, "LAK": 1.1, "HSE06": 1.2, "r²SCAN with spin–orbit coupling": 1.3}, {"member": "PdSb2 (Pa-3)", "r²SCAN": 3.7, "PBEsol": 3.6, "LAK": 3.7, "HSE06": 3.8, "r²SCAN with spin–orbit coupling": 3.6}], "agreement": {"margin": 0.01, "all methods": {"on_each_member's_sign": {"agree": 3, "disagree": 0}, "on_each_pair's_order": {"agree": 3, "disagree": 0}}, "PBEsol against r²SCAN": {"on_each_member's_sign": {"agree": 3, "disagree": 0}, "on_each_pair's_order": {"agree": 3, "disagree": 0}, "mean_difference": -0.1, "mean_absolute_difference_as_percent_of_the_mean_size": 4.0, "mean_absolute_difference_in_changes_between_members_as_percent_of_their_mean_size": 0.0}, "LAK against r²SCAN": {"on_each_member's_sign": {"agree": 3, "disagree": 0}, "on_each_pair's_order": {"agree": 3, "disagree": 0}, "mean_difference": 0.0, "mean_absolute_difference_as_percent_of_the_mean_size": 0.0, "mean_absolute_difference_in_changes_between_members_as_percent_of_their_mean_size": 0.0}, "HSE06 against r²SCAN": {"on_each_member's_sign": {"agree": 3, "disagree": 0}, "on_each_pair's_order": {"agree": 3, "disagree": 0}, "mean_difference": 0.0, "mean_absolute_difference_as_percent_of_the_mean_size": 5.3, "mean_absolute_difference_in_changes_between_members_as_percent_of_their_mean_size": 11.5}, "r²SCAN with spin–orbit coupling against r²SCAN": {"on_each_member's_sign": {"agree": 3, "disagree": 0}, "on_each_pair's_order": {"agree": 3, "disagree": 0}, "mean_difference": 0.0333, "mean_absolute_difference_as_percent_of_the_mean_size": 4.0, "mean_absolute_difference_in_changes_between_members_as_percent_of_their_mean_size": 11.5}}}]}